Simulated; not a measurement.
{"formula": "SmNbO4", "space_group": "C2/c", "property": "large polarons", "method": {"name": "r²SCAN, by Fröhlich's model and Feynman's solution of it, from the band masses, the Born charges and the vibrations at Γ", "program": "our DFT code", "known_error": "In our tests on six simple semiconductors and halides, the electrons' coupling lay within 20% of the value that follows from measurements in five (listed by Devreese, arXiv:cond-mat/0004497) and was half of it in CuCl (whose measured phonon we took from memory), and holes, edges of d or f bands and compounds of Pb, Bi or Po weren't tested; none of those tests used our PAW files with 4f in the core."}, "notes": ["With 4f held in the core, the band edges are those of the other electrons, and the real crystal may have a 4f level between them.", "Masses are in electron masses, at the polar phonons' energy from each band edge, and α is the Fröhlich coupling. The model leaves out short-range forces, which can trap a carrier whatever its α.", "Here k is in the reciprocal vectors of the cell that is given.", "The remaining notes are on the crystal's structure and ground state.", "Sm is calculated as trivalent, with its 4f electrons held in the core, so their moment and levels are left out. Its PAW file is pslibrary's, regenerated with an added f projector that was set by agreement with VASP.", "Sm's empty 4f level may really lie below the conduction band, and narrow the gap.", "The gap in r²SCAN is usually too narrow, unless a real 4f level lies inside it."], "caution": "Some of these results are doubtful; see the notes after them.", "structure": {"cell": {"a": 7.204, "b": 11.203, "c": 5.151, "beta": 131.66}, "sites": [["Sm", "4e", 0, 0.1285, 0.25], ["Nb", "4e", 0, 0.6075, 0.25], ["O", "8f", 0.1553, 0.2916, 0.6604], ["O", "8f", 0.2437, 0.4671, 0.1927]], "relaxed_in": "r²SCAN", "starting_structure": "a calculated one from the Materials Project"}, "values": {"electron_frohlich_coupling": null, "electron_polaron_binding_meV": null, "electron_polaron_mass_m_e": null, "hole_frohlich_coupling": 3.85, "hole_polaron_binding_meV": 260, "hole_polaron_mass_m_e": 6.5, "mean_longitudinal_polar_phonon_meV": 64}, "ground_state": {"method": "r²SCAN", "program": "our DFT code", "energy_above_hull_meV_per_atom": 0, "magnetic_order_without_4f_moments": "none"}, "notes_on_the_results": {"notes": ["ε∞ is 4.45 and ε₀ is 20.0, and 1/ε∞ − 1/ε₀, as a mean over directions, is 0.171. The longitudinal polar modes that screen most lie between 28 and 103 meV. One mean stands for them only roughly.", "Electrons, at the zone-boundary point k = (0, 1, 0): the conductivity mass is 1.3, and α uses ⟨√m⟩² = 1.4. Summed over the polar modes, α is 3.04, and with a mean phonon of 64 meV the length √(ħ/2mω) is 6.6 Å. The polaron is bound by 201 meV, and its mass is 2.6. By direction and band, the masses run from about 0.81 to 2.5 or more, so one mass stands for them only roughly. None of these numbers for the electrons counts as a value, since in r²SCAN another valley at a point near k = (0.11, 0, 0.38), or a flat stretch of the band, lies within 0.05 eV of their edge, and the model leaves that out.", "Holes, at Γ: the conductivity mass is 1.9, and α uses ⟨√m⟩² = 2.2. Summed over the polar modes, α is 3.85, and with a mean phonon of 64 meV the length √(ħ/2mω) is 5.2 Å. The polaron is bound by 260 meV, and its mass is 6.5. With the band's anisotropy, the coupling is taken to add to the polaron's mass as α = 4.70 would in a round band. By direction and band, the masses run from about 1.0 to 7.7 or more, so one mass stands for them only roughly. So heavy a carrier, with so short a length, may really be a small polaron, which this model doesn't describe. Another valley at a point near k = (0.27, 1, −0.33), 0.09 eV further from the gap, is left out."]}, "run_times": {"this_property": ["Our DFT code, r²SCAN DFPT Γ-point phonons, permittivity and Born charges with their ground state (12 atoms, 60 k-points, 72-point k-mesh for the field's response in a reduced basis, 192-point k-mesh for the sum of the electric susceptibility): 1.7 min on 16 vCPUs (AMD EPYC).", "Our DFT code, r²SCAN single point with band energies, 8 runs (12 atoms, 60 k-points): from 7 s (bands at 17 k-points) to 17 s (bands at 105 k-points) on 4 vCPUs (AMD EPYC), summing to 85 s.", "Together these used 33 vCPU-minutes."]}}